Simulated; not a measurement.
{"film": "amorphous In–Zn oxide (In:Zn = 1:2)", "defect": "one H in an oxygen vacancy", "method": "Plane-wave PAW DFT in VASP 6.6.1, with the potentials In_d, Ga_d_GW, Zn, O and H, at 450 eV, in a periodic amorphous cell of about 72 metal atoms, made self-consistent at the one k-point (¼, ¼, ¼). Each run begins with a rough one in PBEsol, which in a charged cell gives a BRMIX warning, as it starts from neutral atoms. Every run is a single point at a structure that r²SCAN relaxed in our DFT code, in a cell that a learned potential had quenched. A defect's structure is a minimum from a search about one site. It needn't be the lowest there, nor its charge the stable one. The cell has one defect for about 100 O, and a uniform background cancels any charge. Its O are matched to the perfect film's by the least movement, which also names any vacant site, and a distance from the defect is from the nearest of that site and its H. r²SCAN and LAK are meta-GGAs, and HSE06 is a screened hybrid. A shift is a core electron's binding energy, as XPS sees it, less its element's mean in the perfect cell. An initial-state shift has no hole, and is that of the depth of r²SCAN's 1s level, for the metals too. A shift with the hole comes from the cost in total energy of taking an electron from one atom's O 1s, In 3d, Ga 2p or Zn 2p shell and out of the cell, while the valence electrons relax, without spin, and the atoms and the other core electrons are held. That cost less the 1s level's depth is set against its mean over eight O, or two atoms of that metal, drawn at random from the perfect cell, and the difference is added to the initial-state shift. A defect's cell is aligned with the perfect one on the levels of the half of the atoms that lie furthest from the defect. The atoms described are any hydroxyl's O, the nearest metal to any H on metal and, where electrons are trapped, the nearby metal or pair of metals whose spheres gain most s electrons in r²SCAN. Beside an H, those must also match the metals that hold the electrons in our DFT code. If that leaves no O or no metal, the most changed one is added, which is that within 4 Å whose 1s level the defect moves most, up or down. In, Ga and Zn count as bonded to O within 2.65, 2.35 and 2.5 Å, and to H within 2.45, 2.2 and 2.25, and H to O within 1.3.", "film's_making": "The film is modelled by 7 cubic, periodic and stoichiometric cells of 156 atoms, with no surface and no hydrogen of their own. A learned potential cooled each from a melt, at 10 K/ps from 1,900 to 700 K, at no pressure. 1 more of this film's cells was dropped for beginning to crystallise. r²SCAN relaxed the cells to zero pressure, though a cube keeps a shear stress of about 1 GPa, and aged them: it put a vacancy (neutral, and +2) or a proton at each O, or a hydride beside each metal atom, relaxed, undid that and relaxed again, and kept any form that was over 0.04 eV lower with no O–O or metal–metal bond. A wider search can still find lower ones. A sputtered or ALD film isn't made so, and its structure may differ.", "known_errors": "An initial-state shift can have the wrong sign beside a defect: in our first 450 or so defects, r²SCAN's hole added 0.4 to 1.0 eV at a hydroxyl, and took 0.3 to 1.0 eV from a metal with trapped electrons, 0.2 ± 0.1 from a hydride's metal and 0.1 ± 0.2 from an O beside a vacancy. Beside a charged defect that was alone, with no free carriers, the shifts would be roughly 0.2 eV higher for each positive charge and lower for each negative one, which can be 100% of them, and that isn't added. The few drawn atoms leave the zero of the shifts with a hole unsure by about 0.04 eV, or 8% of a shift of 0.5 eV. In five defects' cells, a cutoff of 600 eV or four k-points moved r²SCAN's shifts by at most 0.01 eV, or 2% of their mean size. Between gases, such shifts were within about 5% of those of PySCF with all electrons, though each metal had only two or three gases. No larger cell was tried, and no second code has repeated a film.", "lab_check": "Against hydroxyls' measured O 1s shifts in eight crystalline hydroxides and oxyhydroxides, r²SCAN's were 14% (0.16 eV) off on average, mostly too small, which passes our bar of 25%. LAK's and HSE06's were 12% off. In amorphous InGaZnO₄, ZnGa₂O₄ and ZnAl₂O₄, seven separations of O 1s from a metal's line, less the same in that metal's own oxide, were 92% (0.23 eV) off in r²SCAN, which misses that bar, though the sources themselves scatter by 0.1 to 0.3 eV. The shifts of metal–metal bonds in GaSe and InSe had the right sign and were 33% too small, but are too few for a test. No shift at a vacancy or a hydride was checked.", "series": "XPS shifts: single H atoms in oxygen vacancies in amorphous In–Zn oxide (In:Zn = 1:2)", "cell": {"name": "cell 7, site 140", "atoms_with_no_defect": "In24 Zn48 O84", "side_Å": 12.44, "film's_density_g/cm³": 6.17}, "charge": "+1", "hydrogen_is": "H on metal", "metals_about_the_vacant_site_in_the_perfect_film": "InZn3", "atoms_within_4_Å_of_the_defect_or_described_below,_by_their_numbers_in_this_cell,_xyz_in_Å": "the vacant site: 0.41 0.15 0.24; H 155: 0.00 0.00 0.00; Zn 44: 0.07 0.01 -1.67; Zn 60: -1.37 -0.40 0.93; In 20: 0.11 2.40 0.74; O 74: 0.95 1.24 2.45; Zn 59: 2.57 0.77 1.47; O 129: -1.79 1.50 1.16; O 99: 1.16 -1.56 -2.03; O 101: -0.39 -1.56 2.43; O 104: 1.10 1.64 -2.17; O 132: 2.25 2.51 0.30; O 112: -1.44 -0.62 -2.77; O 75: -2.81 -1.62 0.92; Zn 55: 0.30 -0.14 3.64; In 6: 0.89 -3.03 1.49; In 2: 3.13 1.61 -1.46; Zn 66: 3.47 -1.31 -0.79; O 124: 2.74 -2.54 0.59; O 109: 3.98 0.47 0.15; O 82: -0.78 3.48 -0.74; O 144: 3.42 -0.52 2.67; In 21: -0.42 -2.73 -2.84", "about_this_form": ["The perfect film here is a lower form of the cell, to which the search for this defect led, though the drawn atoms are the first form's."], "atoms": [{"line": "O 1s of atom 132", "is": "the most changed O within 4 Å", "neighbours_(and_how_many_O_each_metal_has)": "Zn at 2.07 Å (4 O), Zn at 2.12 Å (4 O), In at 2.16 Å (5 O), In at 2.20 Å (5 O)", "from_the_defect_Å": 3.0, "in_the_perfect_film": "Zn at 1.99 Å (4 O), In at 2.16 Å (5 O), In at 2.22 Å (6 O), Zn at 2.31 Å (5 O)", "moved_from_there_Å": 0.32, "initial-state_shift_in_r²SCAN_eV": -0.13, "of_which_the_change_from_the_perfect_film_eV": 0.36, "shift_with_the_hole_eV": {"r²SCAN": -0.25, "LAK": -0.26, "HSE06": -0.24}}, {"line": "Zn 2p of atom 44", "is": "the nearest metal to an H on metal", "neighbours": "O at 1.95, 1.98 and 1.99 Å; H at 1.67 Å; nearest metal Zn at 3.00 Å", "from_the_defect_Å": 1.67, "in_the_perfect_film": "O at 1.96, 1.96, 1.98 and 1.99 Å; nearest metal In at 3.03 Å", "moved_from_there_Å": 0.16, "initial-state_shift_in_r²SCAN_eV": 0.58, "of_which_the_change_from_the_perfect_film_eV": 0.72, "shift_with_the_hole_eV": {"r²SCAN": 0.27, "LAK": 0.25, "HSE06": 0.28}}], "other_atoms_within_4_Å": {"columns": "the atom (and its neighbours), its distance from the defect in Å, its initial-state shift in r²SCAN, and the change in that from the perfect film, in eV", "rows": ["Zn 60 (3 O and 1 H, was 3 O) 1.70 0.71 0.04", "In 20 (5 O, was 6 O) 2.32 0.13 0.36", "O 74 (In2Zn2) 2.52 0.40 0.20", "Zn 59 (4 O) 2.56 0.43 0.10", "O 129 (InZn3) 2.61 0.12 0.12", "O 99 (InZn2, was InZn3) 2.81 -0.39 -0.03", "O 101 (InZn4, was InZn3) 2.89 0.42 -0.25", "O 104 (In2Zn2) 2.91 0.35 0.13", "O 112 (InZn3) 3.19 0.05 -0.01", "O 75 (InZn3) 3.37 -0.11 -0.27", "Zn 55 (4 O, was 3 O) 3.42 0.24 -0.71", "In 6 (5 O) 3.45 0.58 -0.04", "In 2 (5 O) 3.53 0.19 0.11", "Zn 66 (4 O, was 5 O) 3.54 0.52 -0.02", "O 124 (In2Zn2) 3.58 0.62 0.00", "O 109 (InZn3) 3.58 0.00 -0.07", "O 82 (In2Zn) 3.64 -0.49 0.14", "O 144 (In2Zn2) 3.93 -0.08 -0.15", "In 21 (6 O) 3.97 -0.05 0.05"]}, "initial-state_shifts_in_r²SCAN_of_the_cell's_83_O": {"mean_change_from_the_perfect_film_of_the_12_within_4_Å_eV": 0.02, "greatest_eV": {"here": 0.65, "at_the_same_sites_in_the_perfect_film": 0.66}, "number_over_+0.8_eV": {"here": 0, "at_the_same_sites_in_the_perfect_film": 0}}, "rough_addition_to_the_shifts_beside_the_defect_if_it_were_alone,_with_no_background_or_free_carriers,_as_a_point_charge_in_the_film's_calculated_static_permittivity_eV": 0.19, "mean_seconds_for_one_hole_on_16_vCPUs,_with_the_last_two_starting_from_r²SCAN's_orbitals": {"the start in PBEsol": 277, "r²SCAN": 492, "LAK": 531, "HSE06": 2554}, "run_times": ["r²SCAN ground state, with core levels and field gradients, in VASP, 2 runs (156 atoms): 479 to 531 s each on 16 vCPUs (AMD EPYC, Intel Xeon).", "single points with a core hole in r²SCAN, then LAK, then HSE06, in VASP, 2 runs (156 atoms): 3,287 to 4,428 s each on 16 vCPUs (AMD EPYC).", "LAK ground state, with core levels and field gradients, in VASP (156 atoms): 872 s on 16 vCPUs (AMD EPYC).", "HSE06 ground state, with core levels and field gradients, in VASP (156 atoms): 3,199 s on 16 vCPUs (Intel Xeon)."]}